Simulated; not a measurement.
{"step": "CCHCHC* → CHCHC* + C*", "face": "hexagonal MoSi₂(10-11)", "about": "Part of a network of reactions for the thermal atomic layer deposition of MoSi2 on itself. The slab was cut from the crystal at rev-vdW-DF2's lattice (a = 4.612, c = 6.600 Å), and is 6.8 Å thick, with its lowest 45% of atoms held and Si outermost. In rev-vdW-DF2 it had the lowest surface energy, by only 0.7%, of 24 endings of 6 low-index faces that aren't polar, each in its smallest cell, at chemical potentials midway between those of the film's equilibria with its two neighbouring solids. In rev-vdW-DF2's tests of this slab with Cl, CO and an adatom, a finer k-mesh than the energies' moved an energy of adsorption by up to 0.02 eV (1.5%), a wider cell (where the site was the same) by 0.02 eV (1.3%), and more held layers by 0.03 eV (2.0%), where the percentages are of those energies' mean size. The solid MoSi2 of a cycle's reactions is the usual form, against which this one's static energy is +0.028 eV an atom in rev-vdW-DF2. The film is taken to be this form of the crystal, though it may grow in another, or be amorphous.", "method": "Plane-wave PAW DFT in our DFT code. rev-vdW-DF2 made the structures and vibrations, from starts that learned potentials proposed, and r²SCAN+rVV10, optB88-vdW and RPBE are single points on those structures. optB88-vdW is close kin to rev-vdW-DF2, so their agreement shows little, and RPBE has no dispersion, so it binds large fragments too weakly. A star marks what is adsorbed. Each fragment is alone in its cell on a clean face, where a film that grows is crowded and rough. Energies are electronic, with no zero-point energy unless they say so. The slab is Mo18Si42, with its lowest 27 atoms held, in a cell of 1.07 nm² by 22.5 Å, with a dipole correction. Its k-mesh is 2×2 shifted for structures and 3×3 for energies, which are extrapolated from a Gaussian smearing of 0.2 eV. Each energy had a search for lower electronic states. rev-vdW-DF2's also tested for a magnet, and the other methods have spin only where it found one. Wavenumbers are with the slab held still, so by the reduced mass the stretch of a bond to one of its atoms is too low, by up to about half where that atom is much the lighter. Reactants and products are each at their lowest found, and apart, from runs that aren't among those timed here. Atoms count as bonded within 1.22 times the sum of their covalent radii plus 0.1 Å, and hollows of different stacking aren't told apart.", "search": "The learned potential PET-MAD began 18 scans and 40 guesses with the bonds half made, and refined the lowest, which it also tried at 24 other places. Another learned potential climbed from 32 copies of the lowest tops. DFT tried 3 of the lowest paths, and a lower one may exist. Moves between sites and conformers are taken to be faster than the step. One calculator jumped between all these structures, which is the likely cause of any warning on its trajectory's energy.", "known_errors": ["Against 15 barriers of small molecules on Ru, Rh, Ir and NiAl, derived from measurements (three are those of functionals that match molecular beams, one of them RPBE), the mean absolute error was 0.41 eV (46% of the mean size) in rev-vdW-DF2, 0.50 (55%) in r²SCAN+rVV10, 0.35 (39%) in optB88-vdW and 0.16 (18%) in RPBE. On average rev-vdW-DF2 put the 7 from the gas 0.56 eV (77%) too low, the 5 splittings on the surface 0.29 eV (31%) too low and the 3 recombinations 0.28 eV (22%) too high. In rev-vdW-DF2, 29 differences between them of over 0.2 eV (0.87 on average) were 58% off, and 86% had the right sign. So rev-vdW-DF2 missed our pass mark (0.2 eV and 25%, with differences under 50% off and 85% right in sign). RPBE met it. Trends between faces are barely tested. No measured case had a halogen, a precursor or a large ligand, or was on Mo or a silicide.", "A random 162 steps were searched again on PET-MAD alone, about three times as hard and from another seed. In rev-vdW-DF2 its top was over 0.1 eV lower (about 14% of a typical barrier) in 24, and that much higher in 11. Only 10 of the lower ones were converged saddles that lead to the products, and those were at most 0.5 eV lower.", "As a test of the program alone, VASP made r²SCAN+rVV10 single points on the same structures for 1099 steps of smaller fragments without spin. Its barriers differed from our DFT code's by a mean 0.004 eV (0.6% of their mean size), and by at most 0.03."], "outcome": "The top is a saddle that was converged on DFT's forces, with a negative curvature along its mode. DFT relaxations from its two sides gave the structures before and after it. Those could stop at 0.05 eV/Å, so either may be a shelf and no true minimum.", "top_above_the_reactants_eV": {"rev-vdW-DF2": 1.4, "r²SCAN+rVV10": 1.35, "optB88-vdW": 1.51, "RPBE": 1.29, "range": "0.22 eV, 16% of their mean size (0.16 eV without RPBE)"}, "reaction_energy_eV": {"rev-vdW-DF2": -0.16, "r²SCAN+rVV10": -0.27, "optB88-vdW": -0.12, "RPBE": -0.12, "range": "0.15 eV, 90% of their mean size (0.15 eV without RPBE)", "signs": "agree"}, "rates": {"about": "By transition-state theory, at kT/h over the highest in free energy of the top and the two sides, with no tunnelling, diffusion or count of equivalent paths. Where two fragments meet, a constant is per site, and is to be multiplied by both coverages. The adsorbate's atoms vibrate harmonically on a rigid slab, with imaginary modes and those under 50 cm⁻¹ raised to that, which understates the entropy of what is loosely bound.", "°C": [200, 300, 400], "forward": {"rev-vdW-DF2_zero_point_change_to_the_top_eV": -0.1, "rev-vdW-DF2_prefactor_over_the_top_at_300_°C_per_s": "2.0e+13", "log10_rate_constant_per_s": {"rev-vdW-DF2": [-0.6, 1.9, 3.7], "r²SCAN+rVV10": [0.0, 2.4, 4.1], "optB88-vdW": [-1.8, 0.9, 2.9], "RPBE": [0.6, 2.9, 4.5], "range": [2.4, 2.0, 1.6], "range_without_RPBE": [1.8, 1.5, 1.2]}}, "backward": {"rev-vdW-DF2_zero_point_change_to_the_top_eV": -0.06, "rev-vdW-DF2_prefactor_over_the_top_at_300_°C_per_s": "2.1e+13", "log10_rate_constant_per_s": {"rev-vdW-DF2": [-2.8, 0.1, 2.1], "r²SCAN+rVV10": [-3.4, -0.4, 1.7], "optB88-vdW": [-3.5, -0.5, 1.6], "RPBE": [-1.2, 1.4, 3.3], "range": [2.3, 1.9, 1.7], "range_without_RPBE": [0.7, 0.6, 0.5]}}}, "in_rev-vdW-DF2": {"apart": {"CCHCHC*": "C to 1 Mo and 2 Si (×2); C to 1 Mo", "C*": "C to 2 Mo and 3 Si", "CHCHC*": "C to 1 Mo and 2 Si; C to 1 Mo; C to 1 Mo and 1 Si"}, "along_the_path": {"before": {"eV_against_the_top_on_the_structures_mesh": -0.83, "parting_C4–C6_Å": 1.51, "bonded": "C to 1 Mo and 3 Si; C to 1 Si; C to 2 Mo and 3 Si"}, "top": {"eV_against_the_top_on_the_structures_mesh": 0.0, "parting_C4–C6_Å": 2.1, "bonded": "C to 1 Mo and 3 Si; C to 1 Si; C to 2 Mo and 3 Si"}, "after": {"eV_against_the_top_on_the_structures_mesh": -0.78, "parting_C4–C6_Å": 2.95, "bonded": "C to 1 Mo and 3 Si; C to 1 Si; C to 2 Mo and 3 Si"}}, "at_the_top": {"bonds_to_the_slab_Å": {"C1–Si(s)": [1.87, 2.0, 2.34], "C1–Mo(s)": [2.46], "C4–Si(s)": [1.89], "C6–Si(s)": [1.85, 1.92, 2.11], "C6–Mo(s)": [2.32, 2.33]}, "own_bonds_Å": {"C1–C2": 1.44, "C2–H3": 1.1, "C2–C4": 1.39, "C4–H5": 1.09}, "bader_charge_e": -3.98, "bader_charges_e": {"C1": -1.55, "C2": 0.0, "H3": 0.05, "C4": -0.62, "H5": 0.06, "C6": -1.94}, "work_function_eV": {"clean": 5.07, "with_it": 4.5}, "d_band_centre_of_the_bonded_atoms_when_clean_eV": -0.23, "largest_move_of_a_slab_atom_Å": 0.55, "wavenumbers_cm-1": "407i 176 258 326 381 421 453 540 705 709 739 848 1033 1139 1229 1356 3023 3091", "structure_Å": "C1 0.00 0.00 0.17; C2 0.66 0.21 1.44; H3 0.13 0.04 2.38; C4 2.01 0.52 1.45; H5 2.63 0.48 2.34; C6 2.87 -0.55 -0.13; Mo(s) 0.47 1.46 -1.75; Si(s) 1.26 -0.87 -1.12; Si(s) -1.72 0.13 -0.55; Si(s) -0.68 -2.23 0.02; Si(s) 2.46 1.51 -0.10; Mo(s) 3.38 0.31 -2.24; Mo(s) 3.29 -2.58 -1.18; Si(s) 4.70 -0.74 0.04"}}, "run_times": ["a search for a fragment's poses with the learned potential PET-MAD (66 atoms): 859 s on 16 vCPUs (Intel Xeon).", "a search for a step's saddles with the learned potential PET-MAD (66 atoms): 543 s on 16 vCPUs (Intel Xeon).", "rev-vdW-DF2 search for a saddle and its ends in our DFT code, with the learned potential PET-MAD choosing the steps, 2 runs (66 atoms): 558 to 690 s each on 16 vCPUs (Intel Xeon).", "rev-vdW-DF2 relaxation of a slab in our DFT code (60 atoms): 35 s on 16 vCPUs (Intel Xeon).", "rev-vdW-DF2 single point on a slab in our DFT code, with a search for lower electronic states, 3 runs (60 to 66 atoms): 17 to 202 s each on 16 vCPUs (AMD EPYC, Intel Xeon).", "r²SCAN+rVV10 single point on a slab in our DFT code, with a search for lower electronic states, 2 runs (60 to 66 atoms): 61 to 212 s each on 16 vCPUs (AMD EPYC, Intel Xeon).", "optB88-vdW single point on a slab in our DFT code, with a search for lower electronic states, 2 runs (60 to 66 atoms): 40 to 101 s each on 16 vCPUs (Intel Xeon).", "RPBE single point on a slab in our DFT code, with a search for lower electronic states, 2 runs (60 to 66 atoms): 34 to 54 s each on 16 vCPUs (Intel Xeon).", "searches for saddles and their ends with a learned potential, and not DFT (66 atoms): 25 s on one shared H100.", "rev-vdW-DF2 force constants of an adsorbate by finite differences in our DFT code (66 atoms): 816 s on 16 vCPUs (Intel Xeon)."]}